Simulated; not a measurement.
{"formula": "Ba2LaF8", "space_group": "Immm", "property": "lattice thermal conductivity", "of": {"temperature_K": 300}, "method": {"name": "harmonic phonons by finite displacements in r²SCAN", "program": "Our DFT code for the forces and phonopy 4.13 for the interpolation, with our own scripts for the force constants and sums", "known_error": "In our tests of r²SCAN, 11 of 136 crystals with a measured structure had an imaginary mode, and in 7 crystals whose lowest mode was at 20i to 73i cm⁻¹, VASP's lay within 9 cm⁻¹ of it."}, "notes": ["The electrons are smeared by 0.15 eV, which weakens any anomaly that comes from the Fermi surface.", "The k-points can move a metal's low modes far: in our tests a denser mesh raised one by half in one metal, and made a large imaginary one real in another.", "The spectrum is that of this magnetic state, and weak moments that the real metal lacks could hide an instability.", "Wavevectors q are in the reciprocal axes of the conventional cell.", "The remaining notes are on the crystal's structure and ground state.", "r²SCAN can give a metal moments that are too large, or that the real one lacks, and can choose the wrong order."], "caution": "Some of these results are doubtful; see the notes after them.", "structure": {"cell": {"a": 4.425, "b": 5.963, "c": 12.85}, "sites": [["Ba", "4i", 0, 0, 0.3222], ["La", "2a", 0, 0, 0], ["F", "4h", 0, 0.2744, 0.5], ["F", "4j", 0.5, 0, 0.1824], ["F", "8l", 0, 0.2586, 0.1396]], "relaxed_in": "r²SCAN", "starting_structure": "a calculated one from the Alexandria database"}, "values": {"conductivity_W_per_m_K": null}, "ground_state": {"method": "r²SCAN", "program": "our DFT code", "energy_above_hull_meV_per_atom": 59, "magnetic_order": "ferromagnetic", "kind_of_order_is_decided_in_this_method": false}, "notes_on_the_results": {"notes": ["No conductivity was calculated, since the Boltzmann equation needs every phonon to be real.", "The imaginary modes weren't calculated again with more k-points, although too few can make one where the bands are steep.", "There are imaginary modes at 2 of the 5 wavevectors that were calculated. The lowest calculated mode is 79i cm⁻¹ at the zone-boundary point q = (0, 0, 1). It has 66% of its kinetic energy on F and 30% on La. F moves furthest. So in r²SCAN the crystal would distort at 0 K, but that functional can invent such a mode in a magnetic metal. In our test it gave a stable ferromagnet (hcp Co) a mode of about 250i cm⁻¹ in two codes, where PBEsol has a real one at 266 cm⁻¹.", "The remaining notes are on the crystal's structure and ground state.", "The crystal's relaxation began in space group C2/m with 11 atoms in the primitive cell, and ended within 0.03 Å of the higher symmetry of space group Immm.", "The magnetic order is undecided, since the lowest states are too close to rank with confidence.", "The ground state's Fermi level lies about 0.2 eV below a gap of about 6.6 eV, with 1 hole between them for every 11 atoms. The crystal's carriers and moments are those of holes in its anions' p bands. A functional without exact exchange spreads such holes too far, and so can a hybrid on the same symmetric structure. A real crystal would probably trap them, on single anions or in bonds between two, and not be a magnetic metal."]}, "run_times": {"this_property": ["Our DFT code, r²SCAN single point, 52 runs (spin-polarised): from 12 s (11 atoms, 384 k-points) to 98 s (22 atoms, 192 k-points) on 16 vCPUs, summing to 54 min.", "phonopy, phonon spectrum and thermal properties from given force constants (11 atoms): 3 s on 4 vCPUs (Intel Xeon).", "phonopy, phonon density of states from given force constants (11 atoms): 2 s on 4 vCPUs (Intel Xeon).", "Together these used 15 vCPU-hours."]}}